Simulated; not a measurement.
{"formula": "Sc2ZrFe4Si4", "space_group": "Immm", "property": "magnetic ground state among collinear orders", "method": {"name": "r²SCAN", "program": "dft", "known_error": "On metals of V to Ni other than oxides and halides in our tests, it told rightly whether a magnet has a net moment or is an antiferromagnet in 82 of 96, made strong magnets' net moments 14% too large on average, and gave moments to 13 of 22 that have no magnetic order. Its competing phases and elements may have used any of our builds. Put on one zero, their energies agreed within 0.13 meV per atom in nine of ten, but about one magnetic run in fifty ended in another state."}, "notes": ["The moments are spins alone, and a site's is that within a sphere whose radius is about 0.4 of its atom's shortest bond.", "r²SCAN puts the magnetic metals Cr, Fe and Co too low in energy beside many of their compounds, so one that has been made can seem unstable, most of all where that element is among its competing phases.", "Plain r²SCAN's moments in the antiferromagnetic metals that we tested were about right where the measured ones are large, but 1 to 2 μB too high where those are about 2 μB or less. Plain r²SCAN also gives moments, small or large, to many metals that have no magnetic order."], "caution": "Some of these results are doubtful; see the notes after them.", "values": {"magnetic_order": "antiferromagnetic", "kind_of_order_is_decided_in_this_method": true, "net_moment_μB_per_formula_unit": 0.0, "site_moments_μB": {"Fe": [2.34, -2.34]}, "list_of_orders": [{"order": "parallel spins", "energy_meV_per_magnetic_atom": 0}, {"order": "the ground state's order (spins opposed in none of the Fe–Fe pairs at 2.49 Å, half at 2.77 Å, all at 4.13 Å, none at 4.57 Å and all at 4.60 Å)", "energy_meV_per_magnetic_atom": 6.0}, {"order": "spins opposed in none of the Fe–Fe pairs at 2.49 Å, half at 2.77 Å, all at 4.13 Å, all at 4.57 Å and all at 4.60 Å", "energy_meV_per_magnetic_atom": 18.6}, {"order": "spins opposed in none of the Fe–Fe pairs at 2.49 Å, none at 2.77 Å, none at 4.13 Å, all at 4.57 Å and none at 4.60 Å", "energy_meV_per_magnetic_atom": 21}, {"order": "spins opposed in all of the Fe–Fe pairs at 2.49 Å, none at 2.77 Å, all at 4.13 Å, all at 4.57 Å and all at 4.60 Å", "energy_meV_per_magnetic_atom": 95}]}, "structure": {"cell": {"a": 3.906, "b": 6.525, "c": 12.753}, "sites": [["Sc", "4i", 0, 0, 0.3756], ["Zr", "2b", 0, 0.5, 0.5], ["Fe", "8l", 0, 0.1826, 0.1752], ["Si", "4g", 0, 0.3093, 0], ["Si", "4j", 0.5, 0, 0.2245]], "relaxed_in": "r²SCAN", "starting_structure": "a calculated one from the Open Quantum Materials Database"}, "ground_state": {"method": "r²SCAN", "program": "dft", "energy_above_hull_meV_per_atom": 37}, "notes_on_the_results": {"notes": ["By their coarse meshes of k-points, the list's energies can be several meV off.", "Spins are parallel out to 2.38 Å, and opposed in half of the Fe–Fe pairs at 2.87 Å and in all at 3.91 Å. The spins form (110) layers 1.2 to 2.1 Å apart, two up and two down.", "This is the lowest state found from 18 collinear starts. The list's distances and energies, per Fe, are from rougher runs with fewer k-points, on the structure relaxed from parallel spins. With the two compared states relaxed and with the full k-points, this state lies 17.6 meV per Fe below parallel spins. The list leaves out further states, from +32 up.", "In its magnetic order, a distortion shifts atoms by up to 0.02 Å, which is averaged out in the structure that is given."]}}